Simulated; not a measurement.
{"formula": "La4IrTe2S", "space_group": "P2/m", "property": "Mössbauer parameters", "of": {"nucleus": "193Ir"}, "method": {"name": "r²SCAN+rVV10", "program": "dft", "known_error": "These runs use's own PAW data, which differ from the ground state's."}, "notes": ["Spin–orbit coupling is left out, which can move the gradients at and beside Ir and Te. In our tests it moved some heavy elements' by next to nothing, and Bi's in Bi₂Se₃ by over half."], "structure": {"cell": {"a": 7.62, "b": 4.264, "c": 7.873, "beta": 109.45}, "sites": [["La", "2m", 0.2603, 0, 0.778], ["La", "2n", 0.2192, 0.5, 0.2057], ["Ir", "1a", 0, 0, 0], ["Te", "1f", 0, 0.5, 0.5], ["Te", "1g", 0.5, 0, 0.5], ["S", "1e", 0.5, 0.5, 0]], "relaxed_in": "r²SCAN+rVV10", "starting_structure": "a calculated one from the Alexandria database"}, "values": {"sites": {"Ir": {"isomer_shift_mm_per_s": 3.59, "quadrupole_splitting_mm_per_s": -6.79, "Vzz_1e21_V_per_m2": -43.6, "asymmetry": 0.23, "Vzz_axis": "towards a neighbouring La"}}}, "ground_state": {"method": "r²SCAN+rVV10", "program": "dft", "energy_above_hull_meV_per_atom": 19, "magnetic_order": "none"}, "notes_on_the_results": {"notes": ["The parameters are for atoms at rest. Velocities are for the γ ray of 73 keV. The splitting has the sign of eQVzz, for the ground level's tabulated quadrupole moment Q of +751 mb (Stone, IAEA, INDC(NDS)-0833, 2021).", "By Löwdin's projections in the DFT code, Ir's d orbitals hold 8.09 electrons, and dxy + dx²−y² − (dxz + dyz)/2 − dz² is +0.04, with z along the axis of Vzz. These counts move charge from anions to cations, so they compare only between sites with like neighbours, and to about 0.03 electron. A positive imbalance makes Vzz more positive, but uneven p orbitals, which aren't counted, often outweigh it.", "The isomer shift is against Ir metal, from the density at the nucleus by a straight line that is fitted to the measured shifts of 7 sites. So few sites make the known error itself unsure, and five of them are complex ions, which we calculated in salts of our own choice."]}, "run_times": {"this_property": ["r²SCAN+rVV10 single point with electric field gradients (8 atoms, 1,620 k-points): 82 s on 16 vCPUs (Intel Xeon).", "r²SCAN+rVV10 single point with electric field gradients on a coarser k-mesh as a check (8 atoms, 784 k-points): 68 s on 4 vCPUs (Intel Xeon).", "r²SCAN+rVV10 single point (8 atoms, 384 k-points): 17 s on 16 vCPUs (AMD EPYC).", "Together these used 31 vCPU-minutes."]}}